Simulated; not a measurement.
{"formula": "Fe7(PO4)6", "space_group": "P-1", "property": "magnetic ground state among collinear orders", "method": {"name": "r²SCAN+U (U = 2.5 eV on Fe)", "program": "dft", "known_error": "On oxides and halides with a U in our tests, it told rightly whether a magnet has a net moment or is an antiferromagnet in 158 of 184, missed measured ordered moments by 0.3 μB on average, and gave an order to 10 of 11 that really have none. Its competing phases and elements may have used one too. Put on one zero, their energies agreed within 0.13 meV per atom in nine of ten, but about one magnetic run in fifty ended in another state."}, "notes": ["The moments are spins alone, and a site's is that within a sphere whose radius is about 0.4 of its atom's shortest bond.", "A label such as Fe1 counts that element's sites, in the structure's order.", "In our tests on oxides, the gap in r²SCAN with a U missed measured ones by 0.5 eV on average, and was about as often too wide as too narrow."], "caution": "Some of these results are doubtful; see the notes after them.", "values": {"magnetic_order": "antiferromagnetic", "kind_of_order_is_decided_in_this_method": true, "net_moment_μB_per_formula_unit": 0.0, "site_moments_μB": {"Fe1": [3.48, -3.48], "Fe2": [3.98, -3.98], "Fe3": [3.4, -3.4], "Fe4": [3.93, -3.93], "O1": [0.09, -0.09], "O4": [0.09, -0.09], "O5": [0.08, -0.08], "O6": [0.08, -0.08], "O7": [0.09, -0.09], "O9": [0.1, -0.1], "O10": [0.07, -0.07], "O11": [0.11, -0.11], "O12": [0.08, -0.08]}, "list_of_orders": [{"order": "the ground state's order (spins opposed in none of the Fe4–Fe4 pairs at 3.12 Å, none of the Fe3–Fe4 pairs at 3.20 Å, all of the Fe2–Fe2 pairs at 3.35 Å, none of the Fe1–Fe4 pairs at 3.60 Å and all of the Fe1–Fe3 pairs at 3.60 Å)", "energy_meV_per_magnetic_atom": -14.5}, {"order": "spins opposed in none of the Fe4–Fe4 pairs at 3.12 Å, none of the Fe3–Fe4 pairs at 3.20 Å, all of the Fe2–Fe2 pairs at 3.35 Å, all of the Fe1–Fe4 pairs at 3.60 Å and none of the Fe1–Fe3 pairs at 3.60 Å", "energy_meV_per_magnetic_atom": -14.3}, {"order": "spins opposed in none of the Fe4–Fe4 pairs at 3.12 Å, all of the Fe3–Fe4 pairs at 3.20 Å, all of the Fe2–Fe2 pairs at 3.35 Å, all of the Fe1–Fe4 pairs at 3.60 Å and all of the Fe1–Fe3 pairs at 3.60 Å", "energy_meV_per_magnetic_atom": -13.3}, {"order": "spins opposed in all of the Fe4–Fe4 pairs at 3.12 Å, all of the Fe3–Fe4 pairs at 3.20 Å, all of the Fe2–Fe2 pairs at 3.35 Å, none of the Fe1–Fe4 pairs at 3.60 Å and all of the Fe1–Fe3 pairs at 3.60 Å", "energy_meV_per_magnetic_atom": -11.0}, {"order": "parallel spins", "energy_meV_per_magnetic_atom": 0}]}, "structure": {"cell": {"a": 6.39, "b": 7.972, "c": 9.355, "alpha": 105.17, "beta": 108.33, "gamma": 101.52}, "sites": [["Fe", "1a", 0, 0, 0], ["Fe", "2i", 0.0446, 0.7228, 0.5294], ["Fe", "2i", 0.2817, 0.8108, 0.289], ["Fe", "2i", 0.3834, 0.4527, 0.1142], ["P", "2i", 0.0931, 0.5949, 0.8335], ["P", "2i", 0.2289, 0.1515, 0.7679], ["P", "2i", 0.3992, 0.2314, 0.3699], ["O", "2i", 0.0203, 0.1901, 0.6572], ["O", "2i", 0.0661, 0.5508, 0.6552], ["O", "2i", 0.1152, 0.7892, 0.9177], ["O", "2i", 0.1219, 0.5331, 0.1618], ["O", "2i", 0.2107, 0.9523, 0.7048], ["O", "2i", 0.2256, 0.2018, 0.9394], ["O", "2i", 0.2505, 0.2803, 0.4628], ["O", "2i", 0.2766, 0.0383, 0.2406], ["O", "2i", 0.3092, 0.5412, 0.9163], ["O", "2i", 0.3668, 0.7617, 0.5073], ["O", "2i", 0.4479, 0.365, 0.2852], ["O", "2i", 0.4559, 0.2699, 0.773]], "relaxed_in": "r²SCAN+U (U = 2.5 eV on Fe)", "starting_structure": "a calculated one from the Materials Project"}, "ground_state": {"method": "r²SCAN+U", "program": "dft", "energy_above_hull_meV_per_atom": 0}, "notes_on_the_results": {"notes": ["By their coarse meshes of k-points, the list's energies can be several meV off.", "Spins are parallel out to 3.22 Å, and opposed in all of the Fe2–Fe2 pairs at 3.35 Å and in none of the Fe1–Fe4 pairs at 3.60 Å.", "This is the lowest state found from 48 collinear starts. The list's distances and energies, per Fe, are from rougher runs with fewer k-points, on the structure relaxed from parallel spins. With the full k-points, and relaxed only where that promised a gain, this state lies 14.5 meV per Fe below parallel spins. Relaxing this order promised next to no gain, so its structure is the one to which the parallel start relaxed. The list leaves out further states, from −12.5 up.", "The electrons with a U may settle in several states, and this is the lowest that a search found in this cell."]}}